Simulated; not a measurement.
{"material": "amorphous Ge₀.₆Al₀.₄O₁.₈ on Si", "family": "amorphous insulators on silicon, germanium and other cubic channels", "design": {"channel": "Si", "host": "Ge", "guest": "Al", "share": 0.4, "nitrogen": 0}, "what": "one periodic stack of amorphous Ge₀.₆Al₀.₄O₁.₈ and Si(001), with two interfaces", "formula": "Al18Ge27O97Si88", "method": "A stack is periodic, with two abrupt interfaces on Si(001), and has no native oxide, interlayer, hydrogen or fixed charge. The insulator has just enough extra anions to take the electrons of the faces' cut bonds. The insulator was melted and quenched between the faces by the learned potential PET-MAD, with every mass set to 25 u, under restraints that keep the channel whole, its back bonds free of anions, the anions apart and the film unpolarised. Then r²SCAN relaxed it for up to about eight steps at one k-point, with the channel's inner planes held, and lined up the two sides by the potentials at their atoms. The insulator's edges are medians over 6 cells of the glass alone, which PET-MAD quenched and r²SCAN relaxed. They are from PBE0 with 1/ε∞ of exact exchange, in one snapshot of PET-MAD's zero-point and 300 K vibrations. The channel's edges are HSE06's at r²SCAN's lattice, with the valence edge raised as spin–orbit coupling raises r²SCAN's. The code is our DFT code, but for the channel's lattice and spin–orbit shift and the glass's ε∞, which are VASP's.", "check_against_measurements": {"summary": "This method failed its check, against internal photoemission from one group on 12 channels and photoemission from seven groups on silicon. Between channels, a change in the insulator's conduction edge over the channel's valence edge was 0.68 eV off (root mean square), where 0.5 was allowed and predicting no change gives 0.70. A change of insulator was 0.69 eV off for electrons, against 0.64, and 0.87 for holes, against 0.92. Without silica, both were about twice as far off as predicting no change. Against internal photoemission, the conduction edges of insulators other than silica lay 0.5 eV too low on silicon, on average, and 0.5 eV too high on germanium. Barriers for holes were 0.7 eV too high on average, and Al₂O₃'s and HfO₂'s on silicon 0.9 to 2.3 eV too high. Nine of the alloy channels weren't compared, SiGe among them. The channel's gap, which the barrier for electrons subtracts, is unchecked, as are the density, the permittivity and the bonds.", "properties": {}}, "caveats": ["The potential feels no long-range field, and it sets where the ions near the interface end up, and so the interface's dipole. Melting eight pairs again in r²SCAN moved their mean barriers by up to 0.7 eV, and the standard errors leave that out.", "A stack has a gap if r²SCAN gives it over 0.3 eV at its one k-point. The others are averaged in, and the mean is unsound if they are the majority.", "By our own rule, a cell is partly crystallised if its cations' strongest Bragg peak is over half a perfect crystal's. Glassy ones have 0.15 to 0.4 of it, and some lie between.", "The hybrid's gaps of these glasses can miss those of real films by about 2 eV either way. Silica's is 9.9 eV against a measured 8.9 (Afanas'ev and Stesmans, 2000)."], "this_stack": {"electron_barrier_ev": null, "hole_barrier_ev": null, "r2scan_gap_at_one_k_point_ev": 0.088}, "mean_of_all_stacks": {"electron_barrier_ev": null, "hole_barrier_ev": null, "percent_with_a_gap": 10.0}, "partly_crystallised": false, "strongest_bragg_peak_of_the_cations": 0.223, "mean_atom_of_the_channel_faces": {"bonds_to_insulator_anions": 2.0, "bonds_to_insulator_cations": 0.0, "bonds_along_the_face": 0.0, "share_with_under_four_bonds": 0.0}, "largest_force_left_ev_angstrom": 0.102, "quench_ps": 14.4, "structure_from_learned_potential": {"lattice_angstrom": [[10.88, 0.0, 0.0], [0.0, 10.88, 0.0], [0.0, 0.0, 31.852]], "sites_fractional": [["Si", 0.0103, 0.0354, 0.4333], ["Si", 0.2249, 0.2366, 0.434], ["Si", 0.9682, 0.4941, 0.4322], ["Si", 0.2765, 0.7729, 0.4295], ["Si", 0.4854, 0.9778, 0.4246], ["Si", 0.7539, 0.2938, 0.4334], ["Si", 0.5135, 0.5321, 0.4259], ["Si", 0.7201, 0.737, 0.4261], ["Si", 0.1185, 0.3803, 0.3898], ["Si", 0.3692, 0.1293, 0.3882], ["Si", 0.1207, 0.8828, 0.3904], ["Si", 0.3707, 0.6324, 0.3827], ["Si", 0.619, 0.3846, 0.3844], ["Si", 0.8661, 0.1377, 0.3898], ["Si", 0.6219, 0.8754, 0.3805], ["Si", 0.8697, 0.6302, 0.3852], ["Si", 0.9975, 0.2537, 0.3442], ["Si", 0.2479, 0.0012, 0.3438], ["Si", 0.002, 0.7541, 0.3444], ["Si", 0.246, 0.4981, 0.3436], ["Si", 0.4973, 0.2496, 0.3437], ["Si", 0.7533, 0.0054, 0.3432], ["Si", 0.4987, 0.7494, 0.3394], ["Si", 0.7505, 0.502, 0.3414], ["Si", 0.125, 0.125, 0.2989], ["Si", 0.375, 0.375, 0.2989], ["Si", 0.125, 0.625, 0.2989], ["Si", 0.375, 0.875, 0.2989], ["Si", 0.625, 0.125, 0.2989], ["Si", 0.875, 0.375, 0.2989], ["Si", 0.625, 0.625, 0.2989], ["Si", 0.875, 0.875, 0.2989], ["Si", 0.0, 0.0, 0.2562], ["Si", 0.25, 0.25, 0.2562], ["Si", 0.0, 0.5, 0.2562], ["Si", 0.25, 0.75, 0.2562], ["Si", 0.5, 0.0, 0.2562], ["Si", 0.75, 0.25, 0.2562], ["Si", 0.5, 0.5, 0.2562], ["Si", 0.75, 0.75, 0.2562], ["Si", 0.125, 0.375, 0.2135], ["Si", 0.375, 0.125, 0.2135], ["Si", 0.125, 0.875, 0.2135], ["Si", 0.375, 0.625, 0.2135], ["Si", 0.625, 0.375, 0.2135], ["Si", 0.875, 0.125, 0.2135], ["Si", 0.625, 0.875, 0.2135], ["Si", 0.875, 0.625, 0.2135], ["Si", 0.0, 0.25, 0.1708], ["Si", 0.25, 0.0, 0.1708], ["Si", 0.0, 0.75, 0.1708], ["Si", 0.25, 0.5, 0.1708], ["Si", 0.5, 0.25, 0.1708], ["Si", 0.75, 0.0, 0.1708], ["Si", 0.5, 0.75, 0.1708], ["Si", 0.75, 0.5, 0.1708], ["Si", 0.125, 0.125, 0.1281], ["Si", 0.375, 0.375, 0.1281], ["Si", 0.125, 0.625, 0.1281], ["Si", 0.375, 0.875, 0.1281], ["Si", 0.625, 0.125, 0.1281], ["Si", 0.875, 0.375, 0.1281], ["Si", 0.625, 0.625, 0.1281], ["Si", 0.875, 0.875, 0.1281], ["Si", 0.0011, 0.0004, 0.0855], ["Si", 0.2514, 0.2454, 0.0857], ["Si", 0.0026, 0.5006, 0.0849], ["Si", 0.2466, 0.7497, 0.0844], ["Si", 0.5014, 0.0029, 0.0865], ["Si", 0.7449, 0.25, 0.0855], ["Si", 0.5011, 0.4997, 0.0848], ["Si", 0.7537, 0.7454, 0.0848], ["Si", 0.1218, 0.3649, 0.0441], ["Si", 0.3806, 0.1264, 0.0427], ["Si", 0.1259, 0.8801, 0.0412], ["Si", 0.3722, 0.6212, 0.0426], ["Si", 0.6215, 0.372, 0.041], ["Si", 0.8678, 0.1203, 0.0451], ["Si", 0.6259, 0.8762, 0.0461], ["Si", 0.8838, 0.6261, 0.04], ["Si", 0.9718, 0.2593, 0.0022], ["Si", 0.2753, 0.9859, 0.9996], ["Si", 0.9853, 0.7781, 0.9955], ["Si", 0.2663, 0.4688, 0.0028], ["Si", 0.4787, 0.2659, 0.9952], ["Si", 0.7661, 0.9768, 0.0006], ["Si", 0.4799, 0.7746, 0.0051], ["Si", 0.773, 0.4758, 0.0015], ["O", 0.132, 0.6238, 0.8838], ["Al", 0.3607, 0.4107, 0.5031], ["O", 0.7677, 0.8803, 0.8328], ["O", 0.5656, 0.0214, 0.4644], ["Ge", 0.2527, 0.9771, 0.8053], ["O", 0.1821, 0.8499, 0.612], ["Ge", 0.6404, 0.4404, 0.8367], ["Ge", 0.2101, 0.1712, 0.6749], ["Ge", 0.752, 0.5022, 0.5861], ["O", 0.2698, 0.5101, 0.5333], ["O", 0.1557, 0.5938, 0.6255], ["O", 0.0759, 0.375, 0.584], ["O", 0.6801, 0.2843, 0.4783], ["O", 0.1743, 0.8952, 0.5301], ["Al", 0.664, 0.7555, 0.8457], ["O", 0.0083, 0.7863, 0.8537], ["Al", 0.2513, 0.6724, 0.5247], ["O", 0.0328, 0.9539, 0.9132], ["O", 0.7193, 0.5324, 0.9589], ["Al", 0.795, 0.5963, 0.6843], ["O", 0.2707, 0.4068, 0.8929], ["O", 0.1047, 0.1495, 0.5396], ["O", 0.7072, 0.034, 0.96], ["O", 0.9361, 0.994, 0.4745], ["Ge", 0.5013, 0.2503, 0.682], ["O", 0.3606, 0.6009, 0.8415], ["Ge", 0.1016, 0.8134, 0.9048], ["Ge", 0.1449, 0.4856, 0.9134], ["Ge", 0.2875, 0.556, 0.6505], ["O", 0.4099, 0.6651, 0.6516], ["O", 0.6648, 0.2294, 0.7126], ["Ge", 0.5592, 0.6684, 0.634], ["Al", 0.1706, 0.4989, 0.5802], ["O", 0.1591, 0.7626, 0.7179], ["Ge", 0.9073, 0.3941, 0.865], ["Al", 0.4969, 0.0434, 0.5128], ["O", 0.7093, 0.7081, 0.8957], ["O", 0.6612, 0.1053, 0.8754], ["O", 0.4601, 0.9077, 0.6266], ["O", 0.305, 0.0394, 0.5811], ["O", 0.8724, 0.3677, 0.991], ["O", 0.2758, 0.3059, 0.4749], ["O", 0.7611, 0.9509, 0.547], ["Al", 0.4606, 0.6854, 0.8082], ["O", 0.4578, 0.4842, 0.4691], ["O", 0.3378, 0.2638, 0.6758], ["Ge", 0.402, 0.4855, 0.8749], ["O", 0.8898, 0.0713, 0.8295], ["O", 0.8693, 0.3846, 0.4436], ["O", 0.4993, 0.3772, 0.851], ["Ge", 0.2231, 0.0508, 0.5318], ["O", 0.0683, 0.2534, 0.797], ["Al", 0.9559, 0.6326, 0.522], ["Al", 0.6395, 0.0713, 0.7316], ["O", 0.5864, 0.141, 0.5436], ["O", 0.1074, 0.176, 0.8812], ["Ge", 0.3439, 0.8823, 0.5846], ["O", 0.6463, 0.7616, 0.6011], ["O", 0.1883, 0.5264, 0.9641], ["Al", 0.3603, 0.4594, 0.7398], ["O", 0.2641, 0.8201, 0.8997], ["O", 0.1067, 0.1356, 0.6321], ["O", 0.2438, 0.7032, 0.4721], ["Al", 0.4813, 0.3989, 0.5979], ["O", 0.3335, 0.4459, 0.6113], ["O", 0.716, 0.3543, 0.5683], ["O", 0.502, 0.9178, 0.5493], ["O", 0.0205, 0.1859, 0.9629], ["O", 0.2972, 0.3507, 0.7722], ["O", 0.6884, 0.9258, 0.7162], ["Ge", 0.7229, 0.0407, 0.8316], ["O", 0.5486, 0.2977, 0.6337], ["O", 0.4891, 0.539, 0.9183], ["O", 0.2307, 0.0494, 0.9574], ["O", 0.8707, 0.8732, 0.9898], ["O", 0.4786, 0.3625, 0.5422], ["O", 0.1005, 0.6548, 0.5513], ["Al", 0.411, 0.9613, 0.6773], ["O", 0.4415, 0.8456, 0.7123], ["O", 0.9412, 0.7931, 0.5294], ["O", 0.1263, 0.6199, 0.7894], ["O", 0.9984, 0.5634, 0.4756], ["Al", 0.5928, 0.0803, 0.9248], ["O", 0.3454, 0.0758, 0.4988], ["O", 0.7072, 0.0082, 0.6215], ["Ge", 0.2358, 0.7042, 0.7609], ["O", 0.9272, 0.5329, 0.8347], ["O", 0.6412, 0.6811, 0.6846], ["O", 0.9057, 0.6994, 0.6973], ["Al", 0.0437, 0.2232, 0.5828], ["O", 0.7489, 0.4146, 0.8762], ["Ge", 0.9997, 0.1972, 0.8425], ["Ge", 0.6202, 0.6255, 0.9298], ["Al", 0.0675, 0.8237, 0.5643], ["Al", 0.8444, 0.8917, 0.5018], ["O", 0.3703, 0.3694, 0.9879], ["Ge", 0.1952, 0.2316, 0.7654], ["Ge", 0.5909, 0.8023, 0.7247], ["O", 0.5062, 0.3919, 0.7204], ["O", 0.5608, 0.7295, 0.9663], ["Ge", 0.6675, 0.3754, 0.7384], ["O", 0.8082, 0.5313, 0.635], ["O", 0.2636, 0.5027, 0.7001], ["O", 0.6122, 0.5986, 0.8278], ["O", 0.3708, 0.8709, 0.9931], ["O", 0.9976, 0.4251, 0.9115], ["O", 0.2799, 0.0918, 0.7677], ["O", 0.891, 0.1737, 0.5885], ["Ge", 0.6257, 0.2865, 0.5294], ["O", 0.9764, 0.9328, 0.5993], ["O", 0.6515, 0.0823, 0.7855], ["Ge", 0.0478, 0.6348, 0.836], ["O", 0.1217, 0.131, 0.4468], ["O", 0.6205, 0.6308, 0.4388], ["O", 0.4853, 0.9621, 0.92], ["O", 0.5839, 0.7553, 0.7763], ["O", 0.3509, 0.0112, 0.8467], ["O", 0.1196, 0.221, 0.7158], ["O", 0.1009, 0.986, 0.8184], ["O", 0.3755, 0.6144, 0.7612], ["Ge", 0.84, 0.0269, 0.5891], ["Ge", 0.9992, 0.8085, 0.7186], ["O", 0.5839, 0.5329, 0.6024], ["O", 0.3844, 0.8738, 0.4396], ["Ge", 0.1007, 0.9636, 0.6406], ["O", 0.8278, 0.5718, 0.5463], ["O", 0.3015, 0.8215, 0.7928], ["O", 0.5282, 0.2067, 0.9529], ["O", 0.3478, 0.736, 0.5635], ["O", 0.7638, 0.7965, 0.4693], ["O", 0.5023, 0.8012, 0.8507], ["Al", 0.9547, 0.9129, 0.8179], ["Ge", 0.6134, 0.9161, 0.589], ["O", 0.2547, 0.0118, 0.6741], ["Ge", 0.3988, 0.8967, 0.8816], ["O", 0.6851, 0.3571, 0.792], ["O", 0.7675, 0.4824, 0.7214], ["O", 0.011, 0.939, 0.6851], ["Al", 0.1008, 0.0925, 0.9278], ["O", 0.9505, 0.844, 0.7686], ["O", 0.0473, 0.7361, 0.9513], ["O", 0.4992, 0.0889, 0.6978]]}, "structure_after_r2scan": {"lattice_angstrom": [[10.88, 0.0, 0.0], [0.0, 10.88, 0.0], [0.0, 0.0, 31.852]], "sites_fractional": [["Si", 0.014, 0.0337, 0.432], ["Si", 0.2294, 0.2345, 0.432], ["Si", 0.9718, 0.492, 0.4298], ["Si", 0.2797, 0.7709, 0.4275], ["Si", 0.488, 0.9763, 0.4228], ["Si", 0.7582, 0.2912, 0.4305], ["Si", 0.5167, 0.531, 0.4244], ["Si", 0.7235, 0.7364, 0.4243], ["Si", 0.1217, 0.3794, 0.3886], ["Si", 0.3718, 0.1282, 0.3868], ["Si", 0.1222, 0.8808, 0.3897], ["Si", 0.3722, 0.6295, 0.3814], ["Si", 0.6201, 0.3823, 0.3832], ["Si", 0.8686, 0.1356, 0.3888], ["Si", 0.6255, 0.8754, 0.379], ["Si", 0.8725, 0.6297, 0.3837], ["Si", 0.9988, 0.2533, 0.3441], ["Si", 0.2487, 0.0002, 0.3438], ["Si", 0.0033, 0.7544, 0.3436], ["Si", 0.2468, 0.4977, 0.3428], ["Si", 0.498, 0.2491, 0.3428], ["Si", 0.7549, 0.006, 0.3424], ["Si", 0.4998, 0.7489, 0.3395], ["Si", 0.7511, 0.5016, 0.3414], ["Si", 0.125, 0.125, 0.2989], ["Si", 0.375, 0.375, 0.2989], ["Si", 0.125, 0.625, 0.2989], ["Si", 0.375, 0.875, 0.2989], ["Si", 0.625, 0.125, 0.2989], ["Si", 0.875, 0.375, 0.2989], ["Si", 0.625, 0.625, 0.2989], ["Si", 0.875, 0.875, 0.2989], ["Si", 0.0, 0.0, 0.2562], ["Si", 0.25, 0.25, 0.2562], ["Si", 0.0, 0.5, 0.2562], ["Si", 0.25, 0.75, 0.2562], ["Si", 0.5, 0.0, 0.2562], ["Si", 0.75, 0.25, 0.2562], ["Si", 0.5, 0.5, 0.2562], ["Si", 0.75, 0.75, 0.2562], ["Si", 0.125, 0.375, 0.2135], ["Si", 0.375, 0.125, 0.2135], ["Si", 0.125, 0.875, 0.2135], ["Si", 0.375, 0.625, 0.2135], ["Si", 0.625, 0.375, 0.2135], ["Si", 0.875, 0.125, 0.2135], ["Si", 0.625, 0.875, 0.2135], ["Si", 0.875, 0.625, 0.2135], ["Si", 0.0, 0.25, 0.1708], ["Si", 0.25, 0.0, 0.1708], ["Si", 0.0, 0.75, 0.1708], ["Si", 0.25, 0.5, 0.1708], ["Si", 0.5, 0.25, 0.1708], ["Si", 0.75, 0.0, 0.1708], ["Si", 0.5, 0.75, 0.1708], ["Si", 0.75, 0.5, 0.1708], ["Si", 0.125, 0.125, 0.1281], ["Si", 0.375, 0.375, 0.1281], ["Si", 0.125, 0.625, 0.1281], ["Si", 0.375, 0.875, 0.1281], ["Si", 0.625, 0.125, 0.1281], ["Si", 0.875, 0.375, 0.1281], ["Si", 0.625, 0.625, 0.1281], ["Si", 0.875, 0.875, 0.1281], ["Si", 0.0033, 0.9978, 0.0855], ["Si", 0.2541, 0.2426, 0.0854], ["Si", 0.0061, 0.4971, 0.0845], ["Si", 0.2492, 0.7469, 0.0846], ["Si", 0.5051, 0.9991, 0.0858], ["Si", 0.7488, 0.2458, 0.0855], ["Si", 0.5043, 0.4963, 0.085], ["Si", 0.7558, 0.7431, 0.0844], ["Si", 0.1248, 0.3606, 0.0429], ["Si", 0.3832, 0.1223, 0.0419], ["Si", 0.1284, 0.8768, 0.0412], ["Si", 0.3744, 0.6171, 0.0428], ["Si", 0.6251, 0.3672, 0.0412], ["Si", 0.8713, 0.1162, 0.0441], ["Si", 0.6291, 0.872, 0.0441], ["Si", 0.8863, 0.6219, 0.0395], ["Si", 0.9763, 0.2531, 0.0009], ["Si", 0.2778, 0.9802, 0.9998], ["Si", 0.9896, 0.7736, 0.9962], ["Si", 0.2741, 0.4624, 0.0031], ["Si", 0.4847, 0.2604, 0.9953], ["Si", 0.7725, 0.972, 0.9997], ["Si", 0.4799, 0.7687, 0.0048], ["Si", 0.7785, 0.4679, 0.0025], ["O", 0.1405, 0.6164, 0.8838], ["Al", 0.3698, 0.4049, 0.5015], ["O", 0.7741, 0.8694, 0.8324], ["O", 0.5712, 0.0192, 0.462], ["Ge", 0.2652, 0.9645, 0.8044], ["O", 0.1922, 0.8444, 0.6081], ["Ge", 0.652, 0.4391, 0.8352], ["Ge", 0.2204, 0.1618, 0.6729], ["Ge", 0.7623, 0.4959, 0.5831], ["O", 0.2773, 0.5036, 0.5313], ["O", 0.1696, 0.5896, 0.6231], ["O", 0.0842, 0.3712, 0.5825], ["O", 0.6847, 0.2763, 0.4754], ["O", 0.1745, 0.8954, 0.5259], ["Al", 0.6736, 0.7475, 0.8496], ["O", 0.0114, 0.7734, 0.8528], ["Al", 0.2587, 0.6644, 0.5218], ["O", 0.0402, 0.9473, 0.9091], ["O", 0.7224, 0.5218, 0.9595], ["Al", 0.8061, 0.5894, 0.6812], ["O", 0.2779, 0.4008, 0.888], ["O", 0.1182, 0.1514, 0.5378], ["O", 0.7176, 0.0295, 0.9581], ["O", 0.9411, 0.9927, 0.4736], ["Ge", 0.5112, 0.2426, 0.6808], ["O", 0.3717, 0.5996, 0.8394], ["Ge", 0.1086, 0.8054, 0.905], ["Ge", 0.1572, 0.4773, 0.913], ["Ge", 0.3001, 0.5472, 0.6483], ["O", 0.4212, 0.6575, 0.6473], ["O", 0.6746, 0.2202, 0.7114], ["Ge", 0.5712, 0.6621, 0.6309], ["Al", 0.1807, 0.4936, 0.5784], ["O", 0.1676, 0.7545, 0.7179], ["Ge", 0.9174, 0.3839, 0.8655], ["Al", 0.504, 0.0392, 0.5106], ["O", 0.7166, 0.699, 0.8986], ["O", 0.6676, 0.0983, 0.8742], ["O", 0.4705, 0.903, 0.6235], ["O", 0.3155, 0.0324, 0.5776], ["O", 0.8773, 0.3617, 0.9888], ["O", 0.2843, 0.3024, 0.4725], ["O", 0.7704, 0.9463, 0.5457], ["Al", 0.4676, 0.6886, 0.8064], ["O", 0.4641, 0.4827, 0.468], ["O", 0.3493, 0.2515, 0.6699], ["Ge", 0.4108, 0.4801, 0.8717], ["O", 0.8996, 0.0592, 0.8289], ["O", 0.8711, 0.3844, 0.4408], ["O", 0.5065, 0.3768, 0.8438], ["Ge", 0.2306, 0.0465, 0.5293], ["O", 0.0687, 0.2337, 0.7944], ["Al", 0.9646, 0.628, 0.5197], ["Al", 0.65, 0.0633, 0.7306], ["O", 0.5949, 0.1349, 0.5417], ["O", 0.1177, 0.1633, 0.879], ["Ge", 0.3551, 0.8763, 0.5821], ["O", 0.6538, 0.7557, 0.597], ["O", 0.2021, 0.5211, 0.9625], ["Al", 0.366, 0.4478, 0.739], ["O", 0.2708, 0.8132, 0.8961], ["O", 0.1168, 0.1278, 0.6299], ["O", 0.2489, 0.6984, 0.4698], ["Al", 0.4926, 0.3917, 0.5959], ["O", 0.3444, 0.4388, 0.6083], ["O", 0.7267, 0.3479, 0.5652], ["O", 0.5121, 0.9122, 0.5463], ["O", 0.0229, 0.1822, 0.9601], ["O", 0.2982, 0.3384, 0.7699], ["O", 0.6953, 0.919, 0.7131], ["Ge", 0.7314, 0.0301, 0.8316], ["O", 0.5616, 0.2955, 0.633], ["O", 0.5034, 0.5225, 0.9143], ["O", 0.2336, 0.0395, 0.9564], ["O", 0.8773, 0.8694, 0.987], ["O", 0.4882, 0.3557, 0.5401], ["O", 0.1093, 0.6503, 0.5489], ["Al", 0.4212, 0.9547, 0.6746], ["O", 0.45, 0.8344, 0.7073], ["O", 0.9482, 0.7877, 0.5273], ["O", 0.1321, 0.6155, 0.7888], ["O", 0.0062, 0.5609, 0.4728], ["Al", 0.6006, 0.0778, 0.925], ["O", 0.3529, 0.071, 0.496], ["O", 0.7163, 0.0015, 0.6195], ["Ge", 0.245, 0.694, 0.7606], ["O", 0.9435, 0.5133, 0.8316], ["O", 0.6542, 0.6768, 0.6805], ["O", 0.9189, 0.6888, 0.6951], ["Al", 0.0541, 0.2187, 0.5816], ["O", 0.7584, 0.4035, 0.8746], ["Ge", 0.0056, 0.1871, 0.8424], ["Ge", 0.624, 0.6159, 0.9316], ["Al", 0.0763, 0.8198, 0.5613], ["Al", 0.8515, 0.8873, 0.5001], ["O", 0.3771, 0.3645, 0.9861], ["Ge", 0.1999, 0.2163, 0.7645], ["Ge", 0.5986, 0.7948, 0.7215], ["O", 0.5124, 0.3781, 0.7202], ["O", 0.548, 0.7209, 0.9631], ["Ge", 0.6764, 0.3661, 0.7371], ["O", 0.8218, 0.5295, 0.6311], ["O", 0.2769, 0.488, 0.6969], ["O", 0.6293, 0.5979, 0.8267], ["O", 0.3721, 0.8651, 0.9913], ["O", 0.0094, 0.4162, 0.9105], ["O", 0.2875, 0.0783, 0.7657], ["O", 0.9013, 0.1682, 0.5858], ["Ge", 0.6349, 0.2797, 0.5271], ["O", 0.9864, 0.9279, 0.5972], ["O", 0.6662, 0.0725, 0.7843], ["Ge", 0.0565, 0.6239, 0.8363], ["O", 0.1256, 0.1297, 0.4445], ["O", 0.6227, 0.6313, 0.4357], ["O", 0.4932, 0.959, 0.9193], ["O", 0.5882, 0.7442, 0.7718], ["O", 0.3637, 0.0031, 0.8447], ["O", 0.1299, 0.2076, 0.714], ["O", 0.1124, 0.9644, 0.8148], ["O", 0.3812, 0.6021, 0.7593], ["Ge", 0.8499, 0.0219, 0.5879], ["Ge", 0.0077, 0.7998, 0.7179], ["O", 0.5955, 0.5264, 0.5991], ["O", 0.3881, 0.8711, 0.4368], ["Ge", 0.1115, 0.9548, 0.6387], ["O", 0.8354, 0.5647, 0.5425], ["O", 0.3212, 0.8107, 0.7902], ["O", 0.5346, 0.2028, 0.9524], ["O", 0.3561, 0.7332, 0.5588], ["O", 0.7695, 0.7948, 0.4673], ["O", 0.514, 0.7983, 0.8496], ["Al", 0.963, 0.8999, 0.8171], ["Ge", 0.6238, 0.9109, 0.5859], ["O", 0.2642, 0.002, 0.6707], ["Ge", 0.4077, 0.8911, 0.8817], ["O", 0.703, 0.3584, 0.7902], ["O", 0.7683, 0.4725, 0.7153], ["O", 0.0213, 0.9274, 0.6827], ["Al", 0.1056, 0.0847, 0.9274], ["O", 0.9503, 0.8377, 0.7664], ["O", 0.0547, 0.7314, 0.9515], ["O", 0.5082, 0.0813, 0.6962]]}, "definitions": "The barrier for holes is the channel's valence edge less the insulator's, and that for electrons is the insulator's conduction edge less the channel's. By our own rule, the glass's valence edge passes over one filled level for every 20 anions, which in oxides usually puts it 0.2 to 0.7 eV under the highest, and with nitrogen can put it further. Its conduction edge passes over up to as many empty levels that are spread over fewer than ten atoms.", "notes_on_the_results": {"why_null": "Most of this design's stacks have no gap, so charge can cross their interfaces and pin the line-up. The mean barriers are left null, as are those of each stack with no gap."}, "run_times": ["r²SCAN and HSE06 on the channel's crystal in our DFT code (8 atoms): 26 s on 16 vCPUs (Intel Xeon).", "melt, quench and vibrations of the glass with PET-MAD, 6 runs (112 atoms): 2,410 to 2,509 s each on 4 vCPUs (AMD EPYC).", "r²SCAN relaxation of the glass in our DFT code, 6 runs (112 atoms): 117 to 485 s each on 16 vCPUs (AMD EPYC, Intel Xeon).", "levels of the glass in our DFT code, once with HSE06 and twice with dielectric-dependent PBE0, 6 runs (112 atoms): 287 to 1,444 s each on 16 vCPUs (AMD EPYC, Intel Xeon).", "melt and quench of the insulator on the channel with PET-MAD, 10 runs (230 atoms): 515 to 1,377 s each on 16 vCPUs (AMD EPYC, Intel Xeon).", "r²SCAN relaxation of the stack in our DFT code, 10 runs (230 atoms): 91 to 261 s each on 16 vCPUs (AMD EPYC, Intel Xeon)."]}